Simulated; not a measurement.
{"formula": "LaMgGa", "space_group": "P-62m", "property": "surface energy and work function", "of": {"face": "(1 1 -2 1)", "terminations": ["MgGa, with La at 0.48 Å beneath it as cut", "2 Ga, with 2 La at 0.22 Å beneath it as cut"]}, "method": {"name": "r²SCAN on a slab", "program": "dft", "known_error": "In our r²SCAN tests, work functions were 0.2 eV too low on average and up to 0.7 (37 faces of 16 crystals), and five elements' mean surface energies within 21% of measurement; compounds' are untested."}, "notes": ["The surface stress is rough: in our test on one face of a metal, it went from 0.8 to 1.9 N/m with the mesh and the thickness.", "The cut breaks 11.5 La–Mg (3.44 to 3.62 Å), 8.9 La–Ga (3.21 to 3.24 Å), 6.4 Mg–Ga (2.94 to 2.95 Å), 5.1 La–La (3.92 Å) and 2.5 Mg–Mg (3.17 Å) bonds per nm², for the two new faces together.", "The slab's two sides differ, so its energy and stress are their means, and any pair of numbers is in the order of the terminations.", "The slab is bare and stoichiometric. A learned potential (PET-OMat) chose its cut and starting positions, from which r²SCAN relaxed it, with its middle held. A reconstruction may have been missed, and no other thickness was tried."], "structure": {"cell": {"a": 7.582, "c": 4.63}, "sites": [["La", "3f", 0.4234, 0, 0], ["Mg", "3g", 0.7589, 0, 0.5], ["Ga", "1a", 0, 0, 0], ["Ga", "2d", "1/3", "2/3", 0.5]], "relaxed_in": "r²SCAN", "starting_structure": "a measured one from the Crystallography Open Database", "slab": {"atoms": 36, "thickness_A": 11.7, "surface_cell": {"a": 8.88, "b": 8.88, "gamma": 95.3}}}, "values": {"mean_surface_energy_J_per_m2": 0.98, "work_function_eV": [3.44, 3.48], "mean_tensile_surface_stress_averaged_over_directions_N_per_m": 0.8, "outer_atoms_move_out_from_slab_middle_A": [{"Mg": -0.14, "Ga": -0.26}, {"Ga": -0.2}]}, "ground_state": {"method": "r²SCAN", "program": "dft", "energy_above_hull_meV_per_atom": 0, "magnetic_order": "none"}, "run_times": {"this_property": ["The learned potential PET-OMat, first guess at the structure, which DFT may not use (9 atoms): 13 s on 4 vCPUs (AMD EPYC).", "The learned potential PET-OMat, screening and relaxations of candidate slabs, 3 runs (at most 112 atoms): from 20 s (1 face) to 3.5 min (11 faces) on 16 vCPUs, summing to 4.4 min.", "r²SCAN relaxation in a fixed cell, 3 runs (cell with vacuum): from 37 s (18 atoms, 40 k-points, 4 steps) to 93 s (36 atoms, 25 k-points, 5 steps) on 16 vCPUs (AMD EPYC), summing to 2.8 min.", "r²SCAN single point, 3 runs (cell with vacuum): from 39 s (27 atoms, 64 k-points) to 86 s (36 atoms, 49 k-points) on 16 vCPUs (AMD EPYC), summing to 2.9 min.", "r²SCAN single point, 3 runs (9 atoms): from 36 s (896 k-points) to 2.5 min (1,127 k-points) on 4 vCPUs (AMD EPYC), summing to 5.0 min.", "Together these used 3.1 vCPU-hours.", "These runs were for 3 cuts of its faces together."]}}